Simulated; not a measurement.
{"formula": "Cr5Te4Se4", "space_group": "C2/m", "property": "Bader charges", "method": {"name": "r²SCAN, with Bader's analysis of the density", "program": "our DFT code", "known_error": "In our tests on over 100 crystals, our DFT code's and VASP's mean charges of an element differed by 0.01 e in the median, and by about 0.3 e at most, in perchlorates, where our DFT code's match a calculation with all the electrons."}, "notes": ["Sites are numbered by element in the order of the structure's list, and are given only where an element's atoms differ by 0.05 e or more.", "A Bader charge is not an oxidation state: in a salt it's usually smaller, and in an alloy it also counts how the atoms share the space.", "Our own script averages the atoms' charges, and gives any maximum of the density on a bond between two like atoms of a non-metal or metalloid to those atoms.", "Electrons between the atoms, as in an electride, count as an atom's unless the density has a maximum there.", "The values leave out spin–orbit coupling.", "The remaining notes are on the crystal's structure and ground state.", "Without a U, r²SCAN can turn an insulating sulfide or selenide with moments into a metal, as r²SCAN did GaV₄S₈ in our tests, though most such metals had no gap in HSE06 either.", "r²SCAN can give a metal moments that are too large, or that the real one lacks, and can choose the wrong order.", "r²SCAN's large moments on Cr made several metals' volumes over 5% too large in our tests."], "structure": {"cell": {"a": 12.339, "b": 7.608, "c": 8.438, "beta": 129.86}, "sites": [["Cr", "2a", 0, 0, 0], ["Cr", "4h", 0, 0.2642, 0.5], ["Cr", "4i", 0.265, 0, 0.0112], ["Te", "8j", 0.2112, 0.2498, 0.1932], ["Se", "4i", -0.0008, 0, 0.3012], ["Se", "4i", 0.4823, 0, 0.6859]], "relaxed_in": "r²SCAN", "starting_structure": "a calculated one from the Open Quantum Materials Database"}, "values": {"mean_charges_e": {"Cr": 1.1, "Te": -0.56, "Se": -0.82}, "charges_of_unlike_sites_e": {"Cr1": 1.07, "Cr2": 1.17, "Cr3": 1.06, "Se1": -0.88, "Se2": -0.76}, "mean_basin_volumes_Å3": {"Cr": 11.5, "Te": 33.7, "Se": 27.9}}, "ground_state": {"method": "r²SCAN", "program": "our DFT code", "energy_above_hull_meV_per_atom": 25, "magnetic_order": "ferromagnetic"}, "run_times": {"this_property": ["Our DFT code, r²SCAN single point with Bader charges (13 atoms, 360 k-points, spin-polarised): 97 s on 16 vCPUs (AMD EPYC)."]}}